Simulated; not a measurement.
{"formula": "LaMgPtAl", "space_group": "Amm2", "property": "plasma frequency and Fermi velocity", "method": {"name": "r²SCAN", "program": "The DFT code and BoltzTraP2 26.3.1", "known_error": "In our tests on 28 metals, its plasma frequencies missed the measured ones by 13% in the median and were mostly too high, most of all in the magnets Fe and FeSn, at 1.7 and 2.6 times the measured."}, "notes": ["BoltzTraP2 interpolated the bands from 505 irreducible k-points. The sums over the Fermi surface are at 300 K, without spin–orbit coupling. The plasma frequency is Drude's, unscreened. All electrons are taken to have one mean free path λ, which isn't calculated. Correlations that make electrons heavier are left out."], "values": {"plasma_frequency_eV": 3.23, "rms_fermi_velocity_1e5_m_per_s": 4.11, "resistivity_times_mean_free_path_1e-16_ohm_m2": 20.5, "lowest_plasma_frequency_eV": 3.04, "highest_plasma_frequency_eV": 3.55, "resistivity_times_mean_free_path_along_best_axis_1e-16_ohm_m2": 17.9, "resistivity_times_mean_free_path_along_worst_axis_1e-16_ohm_m2": 22.2}, "structure": {"cell": {"a": 7.622, "b": 4.395, "c": 10.487}, "sites": [["La", "2a", 0, 0, 0], ["La", "2b", 0.5, 0, 0.1237], ["Mg", "4c", 0.1968, 0, 0.7202], ["Pt", "2a", 0, 0, 0.2902], ["Pt", "2b", 0.5, 0, 0.8538], ["Al", "4c", 0.3099, 0, 0.4032]], "relaxed_in": "r²SCAN", "starting_structure": "a calculated one from the Open Quantum Materials Database"}, "ground_state": {"method": "r²SCAN", "program": "dft", "energy_above_hull_meV_per_atom": 18, "magnetic_order": "none"}, "notes_on_the_results": {"notes": ["The plasma frequency is 3.55 eV along b, 3.07 along a and 3.04 along c, with a root mean square of 3.23. On their own k-mesh, these sums have 0.52 states per eV and atom at the Fermi level.", "The resistivity times λ is 17.9 × 10⁻¹⁶ Ω m² along b, 21.9 along a and 22.2 along c, with a harmonic mean of 20.5."]}, "run_times": {"this_property": ["r²SCAN single point with band energies (8 atoms, 240 k-points, bands at 90 k-points): 22 s on 4 vCPUs (AMD EPYC).", "r²SCAN single point with band energies, 4 runs (8 atoms, 240 k-points): from 13 s (bands at 228 k-points) to 22 s (bands at 320 k-points) on 16 vCPUs (AMD EPYC), summing to 68 s.", "BoltzTraP2, band interpolation and Boltzmann transport, 3 runs (8 atoms): from 2 s (4 bands, 90 irreducible k-points) to 3 s (4 bands, 505 irreducible k-points) on 4 vCPUs (AMD EPYC), summing to 7 s.", "Together these used 20 vCPU-minutes."]}}